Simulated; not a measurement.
{"formula": "Ag2In2GeO6", "space_group": "C2/m", "property": "elastic stiffness", "method": {"name": "r²SCAN, from the stresses under strains of about 1% with the atoms relaxed, at 0 K", "program": "dft", "known_error": "In our tests of r²SCAN on semiconductors and insulators without moments, the bulk modulus was typically 6% from the measured one (167 crystals), and the shear modulus 4%, mostly too high (57)."}, "notes": ["The constants are the independent ones, in Voigt's notation, with x along a and y in the plane of a and b.", "The first three moduli are a polycrystal's, as Hill's means of Reuss's and Voigt's bounds, and they give the sound speeds and the Debye temperature. The hydrostatic bulk modulus is a single crystal's, in the limit of zero pressure. The minimum conductivity is Cahill's estimate of what vibrations alone would carry in the same solid fully disordered, at high temperature, and isn't the crystal's.", "An elastically stable crystal can still have unstable vibrations.", "The remaining notes are on the crystal's structure and ground state.", "r²SCAN puts Cu's and Ag's filled d levels too high, so such a compound's gap is typically 0.8 to 1.5 eV too narrow, and can close."], "caution": "Some of these results are doubtful; see the notes after them.", "structure": {"cell": {"a": 5.431, "b": 9.468, "c": 6.268, "beta": 96.61}, "sites": [["Ag", "4g", 0, 0.1563, 0], ["In", "4h", 0, 0.3368, 0.5], ["Ge", "2c", 0, 0, 0.5], ["O", "4i", 0.3133, 0, 0.659], ["O", "8j", 0.123, 0.1524, 0.3308]], "relaxed_in": "r²SCAN", "starting_structure": "a calculated one from the Alexandria database"}, "values": {"bulk_modulus_GPa": 91.2, "shear_modulus_GPa": 30.8, "young_modulus_GPa": 83.0, "poisson_ratio": 0.35, "elastically_stable": true, "elastic_constants_GPa": {"C11": 220, "C12": 78.4, "C13": 44.6, "C22": 213, "C23": 40.4, "C33": 215, "C44": 5.6, "C55": 9.5, "C66": 70.2, "C15": 7.8, "C25": 7.8, "C35": 29.9, "C46": 1.4}, "density_g_per_cm3": 6.37, "hydrostatic_bulk_modulus_GPa": 74.0, "bulk_modulus_bounds_GPa": [74.0, 108], "shear_modulus_bounds_GPa": [12.2, 49.4], "universal_anisotropy_index": 16, "bulk_over_shear_modulus": 2.96, "young_moduli_along_x_y_z_GPa": [187, 181, 118], "linear_compressibilities_along_x_y_z_per_TPa": [2.88, 3.28, 7.37], "longitudinal_sound_speed_km_per_s": 4.56, "transverse_sound_speed_km_per_s": 2.2, "mean_sound_speed_km_per_s": 2.47, "debye_temperature_K": 301, "minimum_lattice_thermal_conductivity_W_per_m_K": 0.84}, "ground_state": {"method": "r²SCAN", "program": "dft", "energy_above_hull_meV_per_atom": 70, "magnetic_order": "none"}, "notes_on_the_results": {"notes": ["The crystal is so anisotropic that its polycrystal's moduli are only a rough guide."]}, "run_times": {"this_property": ["r²SCAN relaxation in a fixed cell for the elastic constants, 9 runs (11 atoms, 384 k-points): from 16 s (4 steps) to 68 s (5 steps) on 16 vCPUs, summing to 4.7 min."]}}